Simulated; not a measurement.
{"material": "Pd(001) on Mo-ended MoC(0001) (tungsten carbide structure)", "family": "metal films on conducting carbides and nitrides", "design": {"metal": "Pd(001)", "substrate": "MoC(0001):Mo"}, "interface": "Pd(001) on Mo-ended MoC(0001) (tungsten carbide structure)", "metal_structure": "fcc", "model": "A clean film on a clean face, at 0 K. It is strained to a common cell with at least six of its atoms to a layer, and never to a smaller one or a multiple of that, even where the two lattices match, so it usually meets the face at many different sites. The work of adhesion is the work to part them, or twice the metal's surface energy if that is less. The contact angle follows from it by the Young–Dupré equation.", "method": "r²SCAN+rVV10 with PAW at 450 eV, in the DFT code. The learned potential PET-MAD searched for the face's reconstruction and the film's placing, and DFT relaxed the lowest that it found, with the ceramic's lower half held and the film's outer layers rigid. There is no dipole correction. Each material's crystal and surface energy, and an insulator's band edges, were calculated once beforehand, and aren't among this design's timed runs.", "check_against_measurements": {"summary": "The work of adhesion was compared with published wetting, mostly read at second hand (Samsonov 1980, Xiao 1996, Nicholas 1998, Frage 2002, and others). Nearly all is of liquid drops, whose works were divided by 0.78, the median ratio of the liquids' measured tensions to the calculated surface energies. Only six pairs on these crystals were scored, too few for a verdict. Changes between Ag, Cu, Co and Ni on TiN were 0.89 J/m² off, against 1.68 for predicting none. The one change of substrate was 2.7 J/m² off, against a single doubtful angle for Co on ZrN, so the least change is supported only for a change of metal. On TiN and TiC, Ag, Cu, Co and Sn came out 0.5 to 1.2 J/m² too high. Pairs that reacted in the laboratory or were disputed were left out, though some are allowed here, such as Co on TiC. The angle was not scored, and the height is unchecked. Those six are all on the rock salt structure. Two that were found later, Cu on Mo₂C and Ag on Ti₂SnC, were missed by 0.1 and 0.2 J/m². The second was calculated to wet fully, so its value is just twice silver's surface energy. The other structures are unchecked, as are films of Sb, Bi and compounds.", "properties": {"work of adhesion": {"bar": "missed, with an error in a change of 1.30 J/m² where at most 0.45 was allowed, on 4 independent changes where 8 were needed", "least_change_taken_as_resolved": "1.5 J/m²"}}}, "warnings": ["This face's ending names its highest atoms, or an ionic crystal's highest cation, which needn't make up its whole outer plane."], "caution": "Some of these results are doubtful; see the notes after them.", "work_of_adhesion_J_per_m2": 4.2, "work_to_part_J_per_m2": 5.14, "work_to_part_before_sides_relax_J_per_m2": 5.65, "work_to_part_by_PET_MAD_J_per_m2": 4.47, "given_back_as_sides_relax_J_per_m2": {"film": 0.49, "ceramic": 0.02}, "contact_angle_degrees": 0, "metal_surface_energy_J_per_m2": 2.1, "ceramic_surface_energy_mean_of_both_faces_J_per_m2": 5.04, "first_layer_above_highest_ceramic_atom_angstrom": 2.09, "first_layer_to_nearest_ceramic_atom": {"Pd–Mo": {"least_angstrom": 2.65, "mean_angstrom": 2.67, "film_atoms": 12, "film_atoms_near_the_least": 12, "near_means_within_angstrom": 0.35}, "Pd–C": {"least_angstrom": 3.41, "mean_angstrom": 3.47, "film_atoms": 12, "film_atoms_near_the_least": 12, "near_means_within_angstrom": 0.35}}, "in_the_top_angstrom_of_a_cell_of_the_bare_face": "1 Mo", "area_angstrom2": 87.8, "film_principal_strains": [0.017, -0.0503], "angle_as_laid_between_film_shortest_in_plane_bond_and_face_shortest_repeat_degrees": 13.9, "k_mesh": [3, 3, 1], "crystals": ["MoC is indexed in P-6m2, with a = 2.906 Å, c = 2.815 Å, as DFT relaxed it. It started from the Materials Project's entry mp-2305, which PET-MAD relaxed first."], "structure_relaxed_by_PET_MAD": {"cell_angstrom": [[-4.359, 7.55, 0.0], [-7.265, -7.55, 0.0], [0.0, 0.0, 26.116]], "elements": ["Mo", "Mo", "Mo", "Mo", "Mo", "Mo", "Mo", "Mo", "Mo", "Mo", "Mo", "Mo", "C", "C", "C", "C", "C", "C", "C", "C", "C", "C", "C", "C", "Mo", "Mo", "Mo", "Mo", "Mo", "Mo", "Mo", "Mo", "Mo", "Mo", "Mo", "Mo", "C", "C", "C", "C", "C", "C", "C", "C", "C", "C", "C", "C", "Mo", "Mo", "Mo", "Mo", "Mo", "Mo", "Mo", "Mo", "Mo", "Mo", "Mo", "Mo", "C", "C", "C", "C", "C", "C", "C", "C", "C", "C", "C", "C", "Pd", "Pd", "Pd", "Pd", "Pd", "Pd", "Pd", "Pd", "Pd", "Pd", "Pd", "Pd", "Pd", "Pd", "Pd", "Pd", "Pd", "Pd", "Pd", "Pd", "Pd", "Pd", "Pd", "Pd", "Pd", "Pd", "Pd", "Pd", "Pd", "Pd", "Pd", "Pd", "Pd", "Pd", "Pd", "Pd", "Pd", "Pd", "Pd", "Pd", "Pd", "Pd", "Pd", "Pd", "Pd", "Pd", "Pd", "Pd"], "positions_angstrom": [[-8.716, 0.032, 12.194], [-7.272, 2.541, 12.226], [-5.804, 5.009, 12.216], [-7.261, -2.495, 12.186], [-5.812, 0.037, 12.212], [-4.34, 2.518, 12.21], [-2.884, 5.02, 12.192], [-5.821, -5.034, 12.184], [-4.375, -2.521, 12.206], [-2.904, -0.038, 12.199], [-1.44, 2.479, 12.182], [-4.35, 7.509, 12.182], [-8.717, -1.667, 10.842], [-7.263, 0.859, 10.855], [-5.81, 3.349, 10.86], [-7.27, -4.194, 10.837], [-5.808, -1.66, 10.85], [-4.351, 0.839, 10.855], [-2.897, 3.344, 10.844], [-10.177, 0.836, 10.837], [-4.362, -4.192, 10.849], [-2.907, -1.696, 10.852], [-1.454, 0.812, 10.839], [-4.357, 5.849, 10.842], [-8.718, 0.004, 9.413], [-7.265, 2.52, 9.422], [-5.813, 5.029, 9.419], [-7.265, -2.512, 9.413], [-5.812, 0.006, 9.42], [-4.359, 2.515, 9.419], [-2.904, 5.031, 9.412], [-5.813, -5.032, 9.41], [-4.36, -2.515, 9.418], [-2.908, -0.004, 9.416], [-1.453, 2.513, 9.41], [-0.0, -0.006, 9.41], [-8.718, -1.678, 8.069], [-7.265, 0.839, 8.069], [-5.812, 3.356, 8.069], [-7.265, -4.194, 8.069], [-5.812, -1.678, 8.069], [-4.359, 0.839, 8.069], [-2.906, 3.356, 8.069], [-10.171, 0.839, 8.069], [-4.359, -4.194, 8.069], [-2.906, -1.678, 8.069], [-1.453, 0.839, 8.069], [-4.359, 5.872, 8.069], [-8.718, 0.001, 6.581], [-7.265, 2.518, 6.581], [-5.812, 5.034, 6.581], [-7.265, -2.516, 6.581], [-5.812, 0.001, 6.581], [-4.359, 2.518, 6.581], [-10.171, -2.516, 6.581], [-5.812, -5.032, 6.581], [-4.359, -2.516, 6.581], [-2.906, 0.001, 6.581], [-8.718, -5.032, 6.581], [-7.265, -7.549, 6.581], [-8.717, -1.677, 5.5], [-7.264, 0.84, 5.5], [-5.811, 3.357, 5.5], [-7.264, -4.193, 5.5], [-5.811, -1.677, 5.5], [-4.358, 0.84, 5.5], [-2.905, 3.357, 5.5], [-10.17, 0.84, 5.5], [-4.358, -4.193, 5.5], [-2.905, -1.677, 5.5], [-1.452, 0.84, 5.5], [-4.358, 5.873, 5.5], [-11.66, 3.381, 14.252], [-8.845, 3.371, 14.394], [-11.664, 8.485, 14.408], [-14.416, 3.336, 14.331], [-10.222, 0.836, 14.306], [-13.042, 5.953, 14.3], [-15.923, 0.853, 14.353], [-13.055, 0.683, 14.305], [-15.915, 5.773, 14.36], [-10.222, 5.966, 14.323], [-14.568, -1.789, 14.379], [-17.383, 3.327, 14.427], [-11.691, 6.844, 16.583], [-9.474, 5.115, 16.647], [-7.434, 3.3, 16.631], [-13.592, 5.012, 16.633], [-11.324, 3.261, 16.738], [-9.211, 1.394, 16.638], [-15.512, 3.238, 16.651], [-13.304, 1.56, 16.673], [-11.183, -0.358, 16.598], [-17.239, 1.287, 16.622], [-15.044, -0.411, 16.623], [-12.99, -2.278, 16.603], [-11.542, 5.161, 18.67], [-9.483, 3.274, 18.67], [-11.784, 8.936, 18.67], [-13.358, 3.274, 18.67], [-11.3, 1.386, 18.67], [-13.6, 7.049, 18.67], [-15.174, 1.386, 18.67], [-13.116, -0.501, 18.67], [-15.416, 5.161, 18.67], [-9.725, 7.049, 18.67], [-14.932, -2.389, 18.67], [-17.232, 3.274, 18.67], [-11.663, 7.049, 20.616], [-9.604, 5.161, 20.616], [-7.546, 3.274, 20.616], [-13.479, 5.161, 20.616], [-11.421, 3.274, 20.616], [-9.362, 1.386, 20.616], [-15.295, 3.274, 20.616], [-13.237, 1.386, 20.616], [-11.178, -0.501, 20.616], [-17.111, 1.386, 20.616], [-15.053, -0.501, 20.616], [-12.995, -2.389, 20.616]]}, "structure_relaxed_by_DFT": {"cell_angstrom": [[-4.359, 7.55, 0.0], [-7.265, -7.55, 0.0], [0.0, 0.0, 26.116]], "elements": ["Mo", "Mo", "Mo", "Mo", "Mo", "Mo", "Mo", "Mo", "Mo", "Mo", "Mo", "Mo", "C", "C", "C", "C", "C", "C", "C", "C", "C", "C", "C", "C", "Mo", "Mo", "Mo", "Mo", "Mo", "Mo", "Mo", "Mo", "Mo", "Mo", "Mo", "Mo", "C", "C", "C", "C", "C", "C", "C", "C", "C", "C", "C", "C", "Mo", "Mo", "Mo", "Mo", "Mo", "Mo", "Mo", "Mo", "Mo", "Mo", "Mo", "Mo", "C", "C", "C", "C", "C", "C", "C", "C", "C", "C", "C", "C", "Pd", "Pd", "Pd", "Pd", "Pd", "Pd", "Pd", "Pd", "Pd", "Pd", "Pd", "Pd", "Pd", "Pd", "Pd", "Pd", "Pd", "Pd", "Pd", "Pd", "Pd", "Pd", "Pd", "Pd", "Pd", "Pd", "Pd", "Pd", "Pd", "Pd", "Pd", "Pd", "Pd", "Pd", "Pd", "Pd", "Pd", "Pd", "Pd", "Pd", "Pd", "Pd", "Pd", "Pd", "Pd", "Pd", "Pd", "Pd"], "positions_angstrom": [[-8.72, 0.023, 12.235], [-7.275, 2.534, 12.259], [-5.809, 5.014, 12.25], [-7.27, -2.501, 12.224], [-5.817, 0.026, 12.248], [-4.344, 2.516, 12.248], [-2.889, 5.025, 12.232], [-5.828, -5.034, 12.224], [-4.38, -2.519, 12.242], [-2.906, -0.028, 12.234], [-1.448, 2.489, 12.218], [-4.358, 7.519, 12.221], [-8.717, -1.67, 10.878], [-7.266, 0.856, 10.893], [-5.81, 3.352, 10.896], [-7.271, -4.197, 10.872], [-5.816, -1.666, 10.885], [-4.357, 0.839, 10.89], [-2.9, 3.346, 10.88], [-10.176, 0.835, 10.874], [-4.366, -4.192, 10.886], [-2.911, -1.692, 10.887], [-1.455, 0.816, 10.873], [-4.356, 5.854, 10.88], [-8.717, 0.003, 9.432], [-7.266, 2.519, 9.439], [-5.812, 5.028, 9.437], [-7.266, -2.514, 9.43], [-5.813, 0.004, 9.437], [-4.358, 2.515, 9.437], [-2.904, 5.031, 9.432], [-5.814, -5.034, 9.43], [-4.362, -2.517, 9.435], [-2.908, -0.006, 9.433], [-1.453, 2.512, 9.429], [-0.0, -0.006, 9.429], [-8.718, -1.678, 8.069], [-7.265, 0.839, 8.069], [-5.812, 3.356, 8.069], [-7.265, -4.194, 8.069], [-5.812, -1.678, 8.069], [-4.359, 0.839, 8.069], [-2.906, 3.356, 8.069], [-10.171, 0.839, 8.069], [-4.359, -4.194, 8.069], [-2.906, -1.678, 8.069], [-1.453, 0.839, 8.069], [-4.359, 5.872, 8.069], [-8.718, 0.001, 6.581], [-7.265, 2.518, 6.581], [-5.812, 5.034, 6.581], [-7.265, -2.516, 6.581], [-5.812, 0.001, 6.581], [-4.359, 2.518, 6.581], [-10.171, -2.516, 6.581], [-5.812, -5.032, 6.581], [-4.359, -2.516, 6.581], [-2.906, 0.001, 6.581], [-8.718, -5.032, 6.581], [-7.265, -7.549, 6.581], [-8.717, -1.677, 5.5], [-7.264, 0.84, 5.5], [-5.811, 3.357, 5.5], [-7.264, -4.193, 5.5], [-5.811, -1.677, 5.5], [-4.358, 0.84, 5.5], [-2.905, 3.357, 5.5], [-10.17, 0.84, 5.5], [-4.358, -4.193, 5.5], [-2.905, -1.677, 5.5], [-1.452, 0.84, 5.5], [-4.358, 5.873, 5.5], [-11.66, 3.364, 14.281], [-8.832, 3.368, 14.384], [-11.651, 8.47, 14.404], [-14.442, 3.348, 14.333], [-10.21, 0.824, 14.319], [-13.039, 5.936, 14.32], [-15.943, 0.831, 14.354], [-13.066, 0.729, 14.316], [-15.929, 5.803, 14.356], [-10.23, 5.932, 14.333], [-14.573, -1.76, 14.373], [-17.388, 3.328, 14.423], [-11.675, 6.911, 16.635], [-9.495, 5.125, 16.683], [-7.465, 3.276, 16.67], [-13.563, 5.07, 16.693], [-11.351, 3.277, 16.77], [-9.267, 1.392, 16.684], [-15.458, 3.263, 16.701], [-13.288, 1.524, 16.713], [-11.197, -0.408, 16.648], [-17.198, 1.325, 16.66], [-15.045, -0.428, 16.66], [-13.011, -2.318, 16.634], [-11.545, 5.164, 18.685], [-9.487, 3.277, 18.685], [-11.787, 8.94, 18.685], [-13.361, 3.277, 18.685], [-11.303, 1.39, 18.685], [-13.604, 7.052, 18.685], [-15.178, 1.39, 18.685], [-13.119, -0.498, 18.685], [-15.42, 5.164, 18.685], [-9.729, 7.052, 18.685], [-14.936, -2.385, 18.685], [-17.236, 3.277, 18.685], [-11.666, 7.052, 20.631], [-9.608, 5.164, 20.631], [-7.55, 3.277, 20.631], [-13.482, 5.164, 20.631], [-11.424, 3.277, 20.631], [-9.366, 1.39, 20.631], [-15.299, 3.277, 20.631], [-13.24, 1.39, 20.631], [-11.182, -0.498, 20.631], [-17.115, 1.39, 20.631], [-15.056, -0.498, 20.631], [-12.998, -2.385, 20.631]]}, "work_of_adhesion_is_capped": "The calculated work to part is larger than the metal's own work of cohesion, so the work of adhesion is the latter. The work to part is the interface's, and a margin of under about 0.1 J/m² doesn't settle which would break first.", "notes_on_the_results": {"warnings": ["The first layer's atoms have moved sideways against one another by 1.0 Å in rms, so that layer has turned or rearranged under the rest of the film, and the results are for that structure. In PET-MAD this placing takes 4.47 J/m² to part, against a median of 4.47 for all 16."]}, "run_times": ["search of a film's placings with PET-MAD (120 atoms): 79 s on 16 vCPUs (AMD EPYC).", "r²SCAN+rVV10 relaxation of a slab, 6 runs (48 to 120 atoms): 78 to 1,405 s each on 16 vCPUs (AMD EPYC, Intel Xeon)."]}